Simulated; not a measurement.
{"formula": "Mg2BN2Br", "space_group": "C2/c", "property": "Seebeck coefficient against doping and temperature", "of": {"carriers": "electrons"}, "method": {"name": "Boltzmann equation at a constant relaxation time, on HSE06's bands with spin–orbit coupling, as our own script fitted them to its levels and r²SCAN's", "program": "The DFT code and BoltzTraP2 26.3.1", "known_error": "In our only tests with gaps over 1 eV in r²SCAN, on three oxides and TiCoSb, whose gaps reach 2.2 eV, it fell short of all 14 measured coefficients, typically by a third."}, "notes": ["BoltzTraP2 interpolated the bands from 291 k-points that symmetry leaves distinct, and misses further points near the edges by about 1 meV.", "Each mass is that of one parabolic band with as many electrons and the same conductivity or Seebeck coefficient.", "The values without an axis are for grains of all orientations side by side. In so low a symmetry the axes are the conductivity's principal ones, which are found anew at each doping and temperature.", "While one sign of carrier conducts, the coefficient depends on how the relaxation time changes with energy, and not on its length. The second set of values has scattering in proportion to the density of states, which in doped crystals missed measurements by more, nearly always falling short, and sometimes had the wrong sign.", "The highest power factor is sought among the dopings of 10¹⁷ to 10²¹ per cm³ that give the coefficient the carriers' own sign, and leave the Fermi level within 0.5 eV of the gap.", "Doping only moves the Fermi level in the static crystal's bands, which is crude at 10²¹ per cm³. Phonon drag and polarons are left out, and whether the crystal can be so doped or so heated isn't calculated.", "The remaining notes are on the crystal's structure and ground state.", "The gap in r²SCAN is typically 20 to 30% too narrow, by our tests."], "caution": "Some of these results are doubtful; see the notes after them.", "structure": {"cell": {"a": 9.143, "b": 6.618, "c": 6.49, "beta": 109.36}, "sites": [["Mg", "8f", 0.2421, 0.1029, 0.1637], ["B", "4e", 0, 0.8869, 0.25], ["N", "8f", 0.1549, 0.1126, 0.822], ["Br", "4e", 0, 0.3693, 0.25]], "relaxed_in": "r²SCAN", "starting_structure": "a calculated one from the Materials Project"}, "values": {"net_doping_per_cm3": [1e+18, 1e+19, 1e+20, 1e+21], "seebeck_coefficient_microvolt_per_K": {"300 K": [-357, -171, -49, null], "600 K": [-447, -253, -93, null], "900 K": [-500, -305, -130, null]}, "seebeck_coefficient_with_scattering_by_density_of_states_microvolt_per_K": {"300 K": [-308, -131, -29, null], "600 K": [-398, -207, -60, null], "900 K": [-450, -255, -89, null]}, "seebeck_coefficient_by_axis_microvolt_per_K": {"best conducting": {"300 K": [-356, -171, -48, null], "600 K": [-446, -253, -92, null], "900 K": [-499, -304, -128, null]}, "second": {"300 K": [-357, -171, -49, null], "600 K": [-446, -253, -93, null], "900 K": [-500, -304, -129, null]}, "third": {"300 K": [-358, -172, -50, null], "600 K": [-448, -255, -95, null], "900 K": [-502, -307, -132, null]}}, "conductivity_over_relaxation_time_1e18_per_ohm_m_s": {"300 K": [0.081, 0.8, 7.5, null], "600 K": [0.078, 0.78, 7.4, null], "900 K": [0.076, 0.76, 7.2, null]}, "conductivity_over_relaxation_time_by_axis_1e18_per_ohm_m_s": {"best conducting": {"300 K": [0.089, 0.88, 8.2, null], "600 K": [0.086, 0.86, 8.1, null], "900 K": [0.084, 0.83, 7.9, null]}, "second": {"300 K": [0.085, 0.84, 7.8, null], "600 K": [0.082, 0.82, 7.7, null], "900 K": [0.08, 0.79, 7.5, null]}, "third": {"300 K": [0.068, 0.67, 6.4, null], "600 K": [0.066, 0.66, 6.3, null], "900 K": [0.065, 0.65, 6.2, null]}}, "fermi_level_above_the_conduction_band_bottom_eV": {"300 K": [-0.04, 0.04, 0.22, null], "600 K": [-0.14, -0.01, 0.21, null], "900 K": [-0.26, -0.07, 0.19, null]}, "conductivity_mass_in_electron_masses": {"300 K": [0.35, 0.35, 0.38, null], "600 K": [0.36, 0.36, 0.38, null], "900 K": [0.37, 0.37, 0.39, null]}, "seebeck_mass_in_electron_masses": {"300 K": [0.34, 0.35, 0.35, null], "600 K": [0.35, 0.35, 0.36, null], "900 K": [0.35, 0.35, 0.36, null]}, "highest_power_factor_over_relaxation_time_1e10_W_per_m_K2_s": {"300 K": 2.4, "600 K": 6.8, "900 K": 12}, "doping_at_that_power_factor_per_cm3": {"300 K": 2e+19, "600 K": 5e+19, "900 K": 9e+19}, "seebeck_coefficient_at_that_power_factor_microvolt_per_K": {"300 K": -129, "600 K": -131, "900 K": -137}, "gap_of_these_bands_eV": 4.61}, "ground_state": {"method": "r²SCAN", "program": "dft", "energy_above_hull_meV_per_atom": 6, "magnetic_order": "none"}, "notes_on_the_results": {"notes": ["The bands are r²SCAN's, corrected by a fit to HSE06's own levels at 48 k-points. Near the edges the fit misses a point that is left out of it by about 5 meV, on average.", "The bands have a gap of 4.61 eV, against a gap of 3.97 eV in r²SCAN with spin–orbit coupling.", "Within 0.3 eV of their bottom, the conduction bands have minima at Γ (one valley).", "A null Seebeck coefficient at one doping is where the Fermi level would lie over 0.5 eV beyond the gap, which wasn't calculated."]}, "run_times": {"this_property": ["r²SCAN+SOC single point with band energies, 6 runs (12 atoms, 48 k-points): from 7 s (bands at 12 k-points) to 28 s (bands at 115 k-points) on 16 vCPUs, summing to 99 s.", "Gaussian-process model of a hybrid's correction to the bands, 3 runs: 1 to 2 s each on 4 vCPUs (AMD EPYC), summing to 4 s.", "HSE06+SOC single point with band energies, 2 runs (12 atoms, 30 k-points, light settings): 99 s (bands at 20 k-points) and 1.9 min (bands at 16 k-points) on 16 vCPUs (Intel Xeon).", "BoltzTraP2, band interpolation and Boltzmann transport (12 atoms, 8 bands, 291 irreducible k-points): 6 s on 4 vCPUs (AMD EPYC).", "BoltzTraP2, band interpolation and search for valleys (12 atoms, 8 bands, 291 irreducible k-points): 3 s on 4 vCPUs (AMD EPYC).", "Together these used 83 vCPU-minutes."]}}